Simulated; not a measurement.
{"formula": "C11H19Cl2NO3RuS2", "space_group": "P-1", "property": "band gap", "method": {"name": "HSE06, without phonons or spin–orbit coupling, but for the values that name the coupling", "program": "dft", "known_error": ""}, "notes": ["In our tests on eight semiconductors of Ru or Ir, HSE06's gaps were 0.3 eV wider than measured on average, and r²SCAN's were the nearer in six.", "HSE06's band edges were sought on its k-mesh, at points where the ground state's bands lie at or near their edges, and where its own levels pointed to a narrower gap. So a place that symmetry doesn't fix is usually taken from those bands, and is only rough.", "Coordinates of k are in the reciprocal axes of the conventional cell."], "values": {"band_gap_eV": 2.19, "gap_type": "indirect", "valence_top_at": "near k = (0.22, 0, −0.23)", "conduction_bottom_at": "zone-boundary point k = (0.5, 0.5, 0)", "least_direct_gap_eV": 2.24, "least_direct_gap_at": "zone-boundary point k = (0.5, 0.5, 0)", "band_gap_with_spin_orbit_eV": 2.17}, "structure": {"cell": {"a": 8, "b": 8.135, "c": 14.222, "alpha": 84.23, "beta": 80.31, "gamma": 64.07}, "sites": [["N", "2i", 0.1237, 0.1786, 0.1069], ["H", "2i", 0.0677, 0.3054, 0.6202], ["H", "2i", 0.0806, 0.1342, 0.8438], ["H", "2i", 0.0821, 0.6694, 0.5402], ["H", "2i", 0.1015, 0.5716, 0.8942], ["H", "2i", 0.1234, 0.6252, 0.2837], ["H", "2i", 0.1386, 0.5865, 0.0645], ["H", "2i", 0.1485, 0.496, 0.3942], ["H", "2i", 0.1825, 0.9171, 0.4652], ["H", "2i", 0.2526, 0.6605, 0.6101], ["H", "2i", 0.2696, 0.4526, 0.5652], ["H", "2i", 0.3274, 0.8826, 0.9261], ["H", "2i", 0.3569, 0.048, 0.5966], ["H", "2i", 0.359, 0.789, 0.3722], ["H", "2i", 0.3828, 0.0944, 0.7128], ["H", "2i", 0.4266, 0.8311, 0.4791], ["H", "2i", 0.3923, 0.3693, 0.8737], ["H", "2i", 0.3992, 0.8748, 0.6909], ["H", "2i", 0.4171, 0.2893, 0.9961], ["H", "2i", 0.4286, 0.6266, 0.069], ["Ru", "2i", 0.1876, 0.1749, 0.2458], ["C", "2i", 0.0104, 0.6891, 0.937], ["C", "2i", 0.0298, 0.7, 0.0314], ["C", "2i", 0.0513, 0.5795, 0.3448], ["C", "2i", 0.0923, 0.1462, 0.9174], ["C", "2i", 0.1763, 0.5886, 0.5915], ["C", "2i", 0.2289, 0.0055, 0.9633], ["C", "2i", 0.2412, 0.0254, 0.0575], ["C", "2i", 0.324, 0.8836, 0.4291], ["C", "2i", 0.3815, 0.8867, 0.1115], ["C", "2i", 0.4257, 0.9903, 0.6598], ["C", "2i", 0.49, 0.2971, 0.9246], ["O", "2i", 0.173, 0.4402, 0.7642], ["O", "2i", 0.2801, 0.215, 0.4585], ["O", "2i", 0.3886, 0.9273, 0.1925], ["S", "2i", 0.038, 0.5599, 0.6991], ["S", "2i", 0.3279, 0.0923, 0.3773], ["Cl", "2i", 0.0095, 0.9772, 0.7017], ["Cl", "2i", 0.378, 0.332, 0.1778]], "relaxed_in": "r²SCAN+rVV10", "starting_structure": "a measured one from the Crystallography Open Database"}, "ground_state": {"method": "r²SCAN+rVV10", "program": "dft", "energy_above_hull_meV_per_atom": 217, "band_gap_eV": 1.25, "magnetic_order": "none"}, "notes_on_the_results": {"notes": ["The gap with spin–orbit coupling is HSE06's, less the 0.02 eV that the coupling takes from the gap in r²SCAN on this structure."]}, "run_times": {"this_property": ["HSE06 single point with band energies (78 atoms, 12 k-points, bands at 7 k-points): 63 s on 32 vCPUs (Intel Xeon).", "r²SCAN single point, 2 runs (78 atoms): 16 s (18 k-points) and 62 s (60 k-points) on 16 vCPUs (Intel Xeon).", "r²SCAN single point with band energies, 3 runs (78 atoms, 18 k-points): from 34 s (bands at 15 k-points) to 1.7 min (bands at 96 k-points) on 16 vCPUs (Intel Xeon), summing to 3.0 min.", "r²SCAN+SOC single point with band energies (78 atoms, 18 k-points, with a search for the band edges over many further k-points): 64 s on 16 vCPUs (Intel Xeon).", "Together these used 2.0 vCPU-hours.", "Of these, the runs added for a study of the band edges with spin–orbit coupling (methods run: r²SCAN, r²SCAN+SOC) used 86 vCPU-minutes.", "A calculation may also rest on runs that weren't added for it."]}}